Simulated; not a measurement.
{"formula": "ThS", "space_group": "Fm-3m", "property": "relaxed structure and ground state", "method": {"name": "rev-vdW-DF2", "program": "VASP 6.6.1", "in_general": "The crystal is relaxed with density functional theory in VASP, a plane-wave PAW code, using rev-vdW-DF2, a nonlocal van der Waals functional, with spin. DFT starts from a learned potential's guess (PET-MAD or PET-OMat) where that lies near the starting structure, and from the starting structure too where the guess goes far. A few collinear magnetic orders are tried wherever a moment survives, and the relaxation keeps the starting symmetry unless such an order lowers it. All this is at 0 K, for perfectly ordered crystals, without zero-point energy, spin–orbit coupling or a Hubbard U. VASP gives the energies, forces and stresses, and our own optimiser moves the atoms and the cell, with the stress corrected for the finite cutoff."}, "notes": ["Thorium has no stable isotope, so this crystal is radioactive."], "values": {"volume_Å3_per_atom": 23.13, "density_g_per_cm3": 9.48, "formation_energy_eV_per_atom": -1.949, "band_gap_eV": 0.0, "magnetic_order": "none"}, "structure": {"cell": {"a": 5.699}, "sites": [["Th", "4a", 0, 0, 0], ["S", "4b", 0.5, 0.5, 0.5]], "relaxed_in": "rev-vdW-DF2", "starting_structure": "a measured one from the Crystallography Open Database", "before_relaxation": {"space_group": "Fm-3m", "cell": {"a": 5.671}, "sites": [["Th", "4a", 0, 0, 0], ["S", "4b", 0.5, 0.5, 0.5]]}}, "measured": ["Measured at an unlisted temperature: a = 5.671 Å (Lovell et al., Journal of Nuclear Materials 39, 303, 1971; COD 1538652). The relaxed volume is 1.5% larger."], "notes_on_the_results": {"notes": ["Relaxed ThS: space group Fm-3m, 2 atoms in the primitive cell, 23.13 Å³ per atom, 9.48 g/cm³", "Neighbours: Th has 6 S at 2.85 Å [ThS₆ octahedron]. S has 6 Th at 2.85 Å.", "Formation energy: −1.949 eV per atom, from fcc Th (space group Fm-3m) and orthorhombic S₈ (space group Fddd).", "Magnetism: no moments. No lower state came from starting with parallel spins. The first, coarse run had moments, which died in the relaxation.", "Band gap (rev-vdW-DF2): none, so it is a metal. The density of states at the Fermi level, averaged over about 0.1 eV, is 0.69 per eV per atom."]}, "run_times": {"this_calculation": ["VASP, rev-vdW-DF2 single point, 3 runs (2 atoms, light settings): from 15 s (5×5×5 k-mesh, spin-polarised) to 21 s (1,024 k-points, spin-polarised) on 16 vCPUs, summing to 56 s.", "The learned potential PET-OMat, finite-difference Hessian to precondition DFT's relaxation, 3 runs (2 atoms): 8 to 13 s each on 4 vCPUs (Intel Xeon), summing to 31 s.", "VASP, rev-vdW-DF2 relaxation, 3 runs (2 atoms): from 65 s (13×13×13 k-mesh, 3 steps) to 89 s (1,024 k-points, spin-polarised, 4 steps) on 16 vCPUs, summing to 3.8 min.", "VASP, rev-vdW-DF2 single point with band energies (2 atoms, 1,024 k-points, bands at 96 k-points): 28 s on 16 vCPUs (AMD EPYC).", "Together these used 86 vCPU-minutes."]}}